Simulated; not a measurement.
{"material": "amorphous Al₂Sn₂O₇ on AlGaAs₂", "family": "amorphous insulators on silicon, germanium and other cubic channels", "design": {"channel": "AlGaAs2", "host": "Sn", "guest": "Al", "share": 0.5, "nitrogen": 0}, "what": "one periodic stack of amorphous Al₂Sn₂O₇ and AlGaAs₂(001), with two interfaces", "formula": "Al50Ga24Sn26As40O103", "method": "A stack is periodic, with two abrupt interfaces on AlGaAs₂(001), and has no native oxide, interlayer, hydrogen or fixed charge. Both of the channel's faces end in Al and Ga. The insulator has just enough extra anions to take the electrons of the faces' cut bonds. The channel is an unstrained, ordered cell of eight atoms, and not a random alloy. The insulator was melted and quenched between the faces by the learned potential PET-MAD, with every mass set to 25 u, under restraints that keep the channel whole, its back bonds free of anions, the anions apart and the film unpolarised. Then r²SCAN relaxed it for up to about eight steps at one k-point, with the channel's inner planes held, and lined up the two sides by the potentials at their atoms. The insulator's edges are medians over 6 cells of the glass alone, which PET-MAD quenched and r²SCAN relaxed. They are from PBE0 with 1/ε∞ of exact exchange, in one snapshot of PET-MAD's zero-point and 300 K vibrations. The channel's edges are HSE06's at r²SCAN's lattice, with the valence edge raised as spin–orbit coupling raises r²SCAN's. The code is our DFT code, but for the channel's lattice and spin–orbit shift and the glass's ε∞, which are VASP's.", "check_against_measurements": {"summary": "This method failed its check, against internal photoemission from one group on 12 channels and photoemission from seven groups on silicon. Between channels, a change in the insulator's conduction edge over the channel's valence edge was 0.68 eV off (root mean square), where 0.5 was allowed and predicting no change gives 0.70. A change of insulator was 0.69 eV off for electrons, against 0.64, and 0.87 for holes, against 0.92. Without silica, both were about twice as far off as predicting no change. Against internal photoemission, the conduction edges of insulators other than silica lay 0.5 eV too low on silicon, on average, and 0.5 eV too high on germanium. Barriers for holes were 0.7 eV too high on average, and Al₂O₃'s and HfO₂'s on silicon 0.9 to 2.3 eV too high. Nine of the alloy channels weren't compared, SiGe among them. The channel's gap, which the barrier for electrons subtracts, is unchecked, as are the density, the permittivity and the bonds.", "properties": {}}, "caveats": ["The potential feels no long-range field, and it sets where the ions near the interface end up, and so the interface's dipole. Melting eight pairs again in r²SCAN moved their mean barriers by up to 0.7 eV, and the standard errors leave that out.", "A stack has a gap if r²SCAN gives it over 0.3 eV at its one k-point. The others are averaged in, and the mean is unsound if they are the majority.", "By our own rule, a cell is partly crystallised if its cations' strongest Bragg peak is over half a perfect crystal's. Glassy ones have 0.15 to 0.4 of it, and some lie between.", "The hybrid's gaps of these glasses can miss those of real films by about 2 eV either way. Silica's is 9.9 eV against a measured 8.9 (Afanas'ev and Stesmans, 2000)."], "this_stack": {"electron_barrier_ev": null, "hole_barrier_ev": null, "r2scan_gap_at_one_k_point_ev": 0.091}, "mean_of_all_stacks": {"electron_barrier_ev": null, "hole_barrier_ev": null, "percent_with_a_gap": 0.0}, "partly_crystallised": false, "strongest_bragg_peak_of_the_cations": 0.195, "mean_atom_of_the_channel_faces": {"bonds_to_insulator_anions": 2.125, "bonds_to_insulator_cations": 0.125, "bonds_along_the_face": 0.0, "share_with_under_four_bonds": 0.062}, "largest_force_left_ev_angstrom": 0.155, "quench_ps": 14.1, "structure_from_learned_potential": {"lattice_angstrom": [[11.347, 0.0, 0.0], [0.0, 11.347, 0.0], [0.0, 0.0, 31.756]], "sites_fractional": [["Al", 0.9718, 0.9773, 0.4515], ["Ga", 0.2796, 0.2673, 0.4442], ["Al", 0.9815, 0.5017, 0.4484], ["Ga", 0.283, 0.7865, 0.4464], ["Al", 0.4944, 0.9927, 0.4475], ["Ga", 0.7621, 0.2878, 0.4436], ["Al", 0.3855, 0.5271, 0.4783], ["Ga", 0.7806, 0.7541, 0.4352], ["As", 0.1236, 0.3774, 0.406], ["As", 0.38, 0.1225, 0.3998], ["As", 0.1278, 0.8866, 0.4048], ["As", 0.3709, 0.6214, 0.4063], ["As", 0.6118, 0.3944, 0.4049], ["As", 0.8719, 0.1258, 0.4048], ["As", 0.6282, 0.8738, 0.4018], ["As", 0.8854, 0.6163, 0.3924], ["Al", 0.0009, 0.2484, 0.36], ["Ga", 0.25, 0.0043, 0.3574], ["Al", 0.0099, 0.7557, 0.3573], ["Ga", 0.2466, 0.5012, 0.3595], ["Al", 0.5079, 0.2559, 0.3592], ["Ga", 0.7503, 0.0039, 0.358], ["Al", 0.5008, 0.7447, 0.3597], ["Ga", 0.7429, 0.4927, 0.3567], ["As", 0.1246, 0.125, 0.3127], ["As", 0.3754, 0.375, 0.3127], ["As", 0.1246, 0.625, 0.3127], ["As", 0.3754, 0.875, 0.3127], ["As", 0.6246, 0.125, 0.3127], ["As", 0.8754, 0.375, 0.3127], ["As", 0.6246, 0.625, 0.3127], ["As", 0.8754, 0.875, 0.3127], ["Al", 0.0, 0.0, 0.268], ["Ga", 0.25, 0.25, 0.268], ["Al", 0.0, 0.5, 0.268], ["Ga", 0.25, 0.75, 0.268], ["Al", 0.5, 0.0, 0.268], ["Ga", 0.75, 0.25, 0.268], ["Al", 0.5, 0.5, 0.268], ["Ga", 0.75, 0.75, 0.268], ["As", 0.1246, 0.375, 0.2233], ["As", 0.3754, 0.125, 0.2233], ["As", 0.1246, 0.875, 0.2233], ["As", 0.3754, 0.625, 0.2233], ["As", 0.6246, 0.375, 0.2233], ["As", 0.8754, 0.125, 0.2233], ["As", 0.6246, 0.875, 0.2233], ["As", 0.8754, 0.625, 0.2233], ["Al", 0.0, 0.25, 0.1787], ["Ga", 0.25, 0.0, 0.1787], ["Al", 0.0, 0.75, 0.1787], ["Ga", 0.25, 0.5, 0.1787], ["Al", 0.5, 0.25, 0.1787], ["Ga", 0.75, 0.0, 0.1787], ["Al", 0.5, 0.75, 0.1787], ["Ga", 0.75, 0.5, 0.1787], ["As", 0.1246, 0.125, 0.134], ["As", 0.3754, 0.375, 0.134], ["As", 0.1246, 0.625, 0.134], ["As", 0.3754, 0.875, 0.134], ["As", 0.6246, 0.125, 0.134], ["As", 0.8754, 0.375, 0.134], ["As", 0.6246, 0.625, 0.134], ["As", 0.8754, 0.875, 0.134], ["Al", 0.005, 0.9937, 0.0873], ["Ga", 0.2552, 0.245, 0.0872], ["Al", 0.9985, 0.5049, 0.0858], ["Ga", 0.2496, 0.7485, 0.0874], ["Al", 0.5041, 0.9957, 0.0885], ["Ga", 0.7532, 0.2473, 0.0904], ["Al", 0.5035, 0.499, 0.088], ["Ga", 0.7544, 0.7496, 0.0825], ["As", 0.1277, 0.3722, 0.0446], ["As", 0.3845, 0.1182, 0.0428], ["As", 0.1219, 0.8644, 0.0409], ["As", 0.3847, 0.6291, 0.0444], ["As", 0.6307, 0.3687, 0.0464], ["As", 0.871, 0.1193, 0.0459], ["As", 0.6245, 0.8806, 0.0391], ["As", 0.8851, 0.63, 0.0333], ["Al", 0.9842, 0.2562, 0.0035], ["Ga", 0.2791, 0.9679, 0.001], ["Al", 0.0323, 0.7338, 0.9753], ["Ga", 0.2453, 0.513, 0.0033], ["Al", 0.5245, 0.2348, 0.9977], ["Ga", 0.7275, 0.0311, 0.9929], ["Al", 0.4868, 0.7678, 0.9929], ["Ga", 0.7707, 0.467, 0.9995], ["O", 0.401, 0.2881, 0.6767], ["Sn", 0.5125, 0.1168, 0.6734], ["O", 0.8015, 0.7762, 0.6927], ["O", 0.8617, 0.4161, 0.4658], ["Al", 0.9089, 0.6476, 0.6976], ["Al", 0.2085, 0.9604, 0.8372], ["Sn", 0.6933, 0.753, 0.8588], ["O", 0.7843, 0.0623, 0.8431], ["Al", 0.0645, 0.0147, 0.9402], ["O", 0.4252, 0.9387, 0.5579], ["O", 0.6611, 0.4827, 0.5386], ["O", 0.3309, 0.7044, 0.9124], ["O", 0.8529, 0.2333, 0.907], ["O", 0.6262, 0.6022, 0.8746], ["O", 0.9027, 0.4702, 0.7882], ["O", 0.3878, 0.3756, 0.5939], ["O", 0.5488, 0.074, 0.8767], ["O", 0.0303, 0.7015, 0.8247], ["O", 0.2142, 0.9815, 0.9459], ["Sn", 0.9966, 0.7932, 0.881], ["O", 0.025, 0.9645, 0.8239], ["O", 0.7359, 0.8669, 0.6123], ["Sn", 0.5099, 0.4266, 0.6819], ["Al", 0.4946, 0.9336, 0.856], ["O", 0.9469, 0.3813, 0.6374], ["O", 0.1635, 0.8434, 0.8754], ["Al", 0.6429, 0.6268, 0.5183], ["O", 0.9892, 0.7014, 0.6501], ["O", 0.0335, 0.0894, 0.8895], ["Al", 0.4922, 0.222, 0.8676], ["O", 0.2298, 0.2184, 0.4979], ["O", 0.8739, 0.8623, 0.5451], ["Sn", 0.3752, 0.1214, 0.7812], ["O", 0.0211, 0.3779, 0.9079], ["O", 0.3435, 0.9458, 0.8719], ["O", 0.2608, 0.459, 0.9467], ["O", 0.8441, 0.3347, 0.7116], ["O", 0.1735, 0.3859, 0.6713], ["O", 0.9038, 0.8398, 0.4609], ["Sn", 0.7036, 0.7277, 0.6434], ["O", 0.6788, 0.0351, 0.5455], ["Sn", 0.2945, 0.9854, 0.5936], ["O", 0.7836, 0.6858, 0.8067], ["Sn", 0.0067, 0.8822, 0.766], ["O", 0.3839, 0.8678, 0.9707], ["O", 0.624, 0.9065, 0.7472], ["O", 0.5611, 0.1044, 0.4721], ["O", 0.8028, 0.5802, 0.6414], ["O", 0.1095, 0.8727, 0.7077], ["O", 0.02, 0.6562, 0.9205], ["O", 0.0523, 0.2612, 0.727], ["Sn", 0.7976, 0.2827, 0.6455], ["O", 0.832, 0.8255, 0.8826], ["O", 0.8336, 0.9009, 0.7725], ["Al", 0.715, 0.9898, 0.792], ["O", 0.6213, 0.2908, 0.8876], ["O", 0.233, 0.1023, 0.8148], ["O", 0.6184, 0.7718, 0.5416], ["Al", 0.015, 0.3724, 0.6894], ["O", 0.5333, 0.8026, 0.886], ["O", 0.3485, 0.6983, 0.5822], ["O", 0.7247, 0.1305, 0.7607], ["O", 0.3663, 0.2739, 0.8891], ["O", 0.3806, 0.5523, 0.6858], ["O", 0.031, 0.9213, 0.6254], ["Sn", 0.2685, 0.2728, 0.6342], ["Al", 0.8492, 0.3649, 0.8254], ["O", 0.5712, 0.5046, 0.6302], ["O", 0.1603, 0.9949, 0.5547], ["Al", 0.8668, 0.3942, 0.9208], ["O", 0.4344, 0.963, 0.7979], ["O", 0.4951, 0.1698, 0.738], ["O", 0.5742, 0.6737, 0.7496], ["Al", 0.9239, 0.6228, 0.7934], ["Al", 0.2449, 0.9034, 0.7319], ["O", 0.2044, 0.6781, 0.6639], ["O", 0.261, 0.8683, 0.6381], ["O", 0.9903, 0.3191, 0.5312], ["Sn", 0.7075, 0.1275, 0.9036], ["O", 0.495, 0.623, 0.4997], ["Sn", 0.1891, 0.5906, 0.9153], ["Al", 0.4944, 0.6524, 0.9089], ["Sn", 0.4358, 0.7842, 0.5304], ["O", 0.8779, 0.1373, 0.6615], ["O", 0.2818, 0.4979, 0.5204], ["O", 0.0435, 0.1598, 0.9641], ["O", 0.3649, 0.8198, 0.7159], ["O", 0.7888, 0.5797, 0.7276], ["O", 0.1264, 0.1394, 0.6571], ["O", 0.5177, 0.2564, 0.5434], ["Al", 0.1231, 0.1254, 0.7133], ["O", 0.4301, 0.3276, 0.9753], ["O", 0.2049, 0.5532, 0.8557], ["Sn", 0.8928, 0.191, 0.7507], ["Al", 0.7197, 0.8972, 0.5598], ["O", 0.7544, 0.322, 0.5852], ["O", 0.8017, 0.436, 0.8703], ["O", 0.2602, 0.0614, 0.7295], ["Sn", 0.5781, 0.3775, 0.5862], ["Sn", 0.9601, 0.556, 0.6124], ["O", 0.0365, 0.6064, 0.4833], ["O", 0.0685, 0.7631, 0.5529], ["Al", 0.3871, 0.3798, 0.9273], ["O", 0.4974, 0.2306, 0.8111], ["O", 0.6301, 0.8904, 0.8249], ["Sn", 0.7286, 0.7555, 0.7498], ["O", 0.6109, 0.3876, 0.731], ["Al", 0.0147, 0.9219, 0.5682], ["O", 0.5358, 0.7622, 0.6491], ["Al", 0.9384, 0.0852, 0.8437], ["Sn", 0.3724, 0.7222, 0.6527], ["Sn", 0.4781, 0.8105, 0.7661], ["O", 0.1218, 0.5317, 0.5919], ["O", 0.3603, 0.1197, 0.6245], ["O", 0.2023, 0.2487, 0.5756], ["O", 0.9325, 0.2256, 0.8132], ["O", 0.1928, 0.8622, 0.7847], ["Sn", 0.2198, 0.6754, 0.8126], ["O", 0.7352, 0.255, 0.5003], ["Sn", 0.3338, 0.3219, 0.5358], ["Al", 0.6072, 0.2525, 0.7686], ["O", 0.2772, 0.7256, 0.502], ["Al", 0.6446, 0.4545, 0.896], ["O", 0.1602, 0.6426, 0.9788], ["O", 0.6252, 0.1485, 0.9698], ["O", 0.4858, 0.4877, 0.9082], ["O", 0.202, 0.5756, 0.7623], ["Al", 0.7645, 0.4406, 0.7485], ["O", 0.9654, 0.7123, 0.7478], ["O", 0.62, 0.2793, 0.6493], ["O", 0.001, 0.051, 0.7388], ["Al", 0.0096, 0.2284, 0.9144], ["O", 0.736, 0.4664, 0.9425], ["O", 0.0075, 0.8698, 0.945], ["O", 0.3842, 0.727, 0.8104], ["O", 0.8953, 0.3629, 0.98], ["Al", 0.6235, 0.1525, 0.5183], ["O", 0.8868, 0.5612, 0.5535], ["O", 0.5526, 0.6763, 0.9589], ["Al", 0.996, 0.0745, 0.6332], ["Sn", 0.0771, 0.1679, 0.5356], ["O", 0.0191, 0.5237, 0.701], ["O", 0.9697, 0.0857, 0.5784], ["Sn", 0.2028, 0.5418, 0.7031], ["O", 0.7258, 0.3412, 0.7912], ["O", 0.0197, 0.058, 0.4922], ["Al", 0.3016, 0.8642, 0.9178], ["Sn", 0.2001, 0.6348, 0.5511], ["O", 0.7649, 0.667, 0.4864], ["O", 0.7853, 0.0083, 0.94], ["Sn", 0.927, 0.7131, 0.5149], ["Al", 0.1064, 0.8098, 0.6557], ["O", 0.415, 0.8732, 0.4691], ["Sn", 0.8302, 0.3874, 0.5304], ["O", 0.3914, 0.3695, 0.4719]]}, "structure_after_r2scan": {"lattice_angstrom": [[11.347, 0.0, 0.0], [0.0, 11.347, 0.0], [0.0, 0.0, 31.756]], "sites_fractional": [["Al", 0.9657, 0.9746, 0.4553], ["Ga", 0.273, 0.2695, 0.4457], ["Al", 0.9752, 0.5028, 0.4546], ["Ga", 0.2742, 0.7896, 0.4441], ["Al", 0.4901, 0.9941, 0.4501], ["Ga", 0.7544, 0.2854, 0.4489], ["Al", 0.3723, 0.5282, 0.4781], ["Ga", 0.7715, 0.7544, 0.4364], ["As", 0.1182, 0.3813, 0.409], ["As", 0.3764, 0.1249, 0.4025], ["As", 0.1209, 0.8903, 0.4047], ["As", 0.367, 0.6215, 0.4057], ["As", 0.615, 0.3865, 0.4039], ["As", 0.8695, 0.1274, 0.4081], ["As", 0.6239, 0.8767, 0.4035], ["As", 0.8841, 0.6168, 0.3964], ["Al", 0.9993, 0.2492, 0.3611], ["Ga", 0.2497, 0.0049, 0.3578], ["Al", 0.0064, 0.754, 0.3577], ["Ga", 0.2435, 0.4993, 0.3594], ["Al", 0.5029, 0.2526, 0.359], ["Ga", 0.7497, 0.0036, 0.3589], ["Al", 0.5006, 0.7466, 0.3597], ["Ga", 0.7445, 0.4957, 0.3575], ["As", 0.1246, 0.125, 0.3127], ["As", 0.3754, 0.375, 0.3127], ["As", 0.1246, 0.625, 0.3127], ["As", 0.3754, 0.875, 0.3127], ["As", 0.6246, 0.125, 0.3127], ["As", 0.8754, 0.375, 0.3127], ["As", 0.6246, 0.625, 0.3127], ["As", 0.8754, 0.875, 0.3127], ["Al", 0.0, 0.0, 0.268], ["Ga", 0.25, 0.25, 0.268], ["Al", 0.0, 0.5, 0.268], ["Ga", 0.25, 0.75, 0.268], ["Al", 0.5, 0.0, 0.268], ["Ga", 0.75, 0.25, 0.268], ["Al", 0.5, 0.5, 0.268], ["Ga", 0.75, 0.75, 0.268], ["As", 0.1246, 0.375, 0.2233], ["As", 0.3754, 0.125, 0.2233], ["As", 0.1246, 0.875, 0.2233], ["As", 0.3754, 0.625, 0.2233], ["As", 0.6246, 0.375, 0.2233], ["As", 0.8754, 0.125, 0.2233], ["As", 0.6246, 0.875, 0.2233], ["As", 0.8754, 0.625, 0.2233], ["Al", 0.0, 0.25, 0.1787], ["Ga", 0.25, 0.0, 0.1787], ["Al", 0.0, 0.75, 0.1787], ["Ga", 0.25, 0.5, 0.1787], ["Al", 0.5, 0.25, 0.1787], ["Ga", 0.75, 0.0, 0.1787], ["Al", 0.5, 0.75, 0.1787], ["Ga", 0.75, 0.5, 0.1787], ["As", 0.1246, 0.125, 0.134], ["As", 0.3754, 0.375, 0.134], ["As", 0.1246, 0.625, 0.134], ["As", 0.3754, 0.875, 0.134], ["As", 0.6246, 0.125, 0.134], ["As", 0.8754, 0.375, 0.134], ["As", 0.6246, 0.625, 0.134], ["As", 0.8754, 0.875, 0.134], ["Al", 0.002, 0.9965, 0.0873], ["Ga", 0.2534, 0.2467, 0.0881], ["Al", 0.9965, 0.5062, 0.0856], ["Ga", 0.2445, 0.7526, 0.0884], ["Al", 0.5029, 0.9963, 0.089], ["Ga", 0.7525, 0.2483, 0.0907], ["Al", 0.5008, 0.5005, 0.0888], ["Ga", 0.7551, 0.7492, 0.0836], ["As", 0.1253, 0.3723, 0.045], ["As", 0.3803, 0.1183, 0.044], ["As", 0.1162, 0.8657, 0.0399], ["As", 0.3766, 0.6297, 0.0463], ["As", 0.6292, 0.3717, 0.0475], ["As", 0.8707, 0.1222, 0.0451], ["As", 0.6257, 0.8804, 0.0409], ["As", 0.8839, 0.6347, 0.033], ["Al", 0.9855, 0.2579, 0.0023], ["Ga", 0.2764, 0.9683, 0.0025], ["Al", 0.0273, 0.7399, 0.9704], ["Ga", 0.2352, 0.5189, 0.0046], ["Al", 0.52, 0.2377, 0.0012], ["Ga", 0.7248, 0.0313, 0.9954], ["Al", 0.4866, 0.7632, 0.9981], ["Ga", 0.7688, 0.4702, 0.0012], ["O", 0.3834, 0.3054, 0.6779], ["Sn", 0.4919, 0.1394, 0.675], ["O", 0.7515, 0.7651, 0.6895], ["O", 0.8463, 0.423, 0.4692], ["Al", 0.8762, 0.6506, 0.6954], ["Al", 0.2591, 0.9207, 0.8291], ["Sn", 0.6838, 0.746, 0.8612], ["O", 0.7605, 0.0658, 0.8464], ["Al", 0.0696, 0.0186, 0.9366], ["O", 0.4043, 0.9443, 0.5593], ["O", 0.6396, 0.4983, 0.5429], ["O", 0.3296, 0.6999, 0.9164], ["O", 0.8456, 0.235, 0.9112], ["O", 0.6093, 0.597, 0.8759], ["O", 0.8783, 0.4668, 0.7889], ["O", 0.3804, 0.3956, 0.5952], ["O", 0.5386, 0.0752, 0.8869], ["O", 0.0011, 0.6852, 0.8217], ["O", 0.2169, 0.9738, 0.9452], ["Sn", 0.9871, 0.8011, 0.8747], ["O", 0.9666, 0.9395, 0.8279], ["O", 0.7277, 0.7851, 0.6001], ["Sn", 0.4879, 0.4457, 0.6859], ["Al", 0.509, 0.9296, 0.872], ["O", 0.9375, 0.3816, 0.6391], ["O", 0.1613, 0.8195, 0.8618], ["Al", 0.6205, 0.6394, 0.5189], ["O", 0.9611, 0.7114, 0.6501], ["O", 0.0203, 0.0916, 0.8878], ["Al", 0.4785, 0.2179, 0.8722], ["O", 0.2192, 0.2246, 0.5001], ["O", 0.8489, 0.8821, 0.5436], ["Sn", 0.3426, 0.129, 0.7828], ["O", 0.0126, 0.381, 0.9078], ["O", 0.3561, 0.9269, 0.8758], ["O", 0.2511, 0.4597, 0.9489], ["O", 0.812, 0.3383, 0.7137], ["O", 0.1583, 0.3964, 0.6747], ["O", 0.8981, 0.8358, 0.4628], ["Sn", 0.6581, 0.69, 0.6425], ["O", 0.6585, 0.0393, 0.5605], ["Sn", 0.2793, 0.0001, 0.5949], ["O", 0.7568, 0.6935, 0.8057], ["Sn", 0.9781, 0.8875, 0.7654], ["O", 0.3872, 0.8667, 0.9751], ["O", 0.5895, 0.9092, 0.7525], ["O", 0.5588, 0.0919, 0.4808], ["O", 0.7934, 0.5638, 0.6505], ["O", 0.0776, 0.8978, 0.7027], ["O", 0.0208, 0.6658, 0.917], ["O", 0.0233, 0.2669, 0.7281], ["Sn", 0.7811, 0.2974, 0.6483], ["O", 0.8225, 0.7958, 0.89], ["O", 0.8017, 0.9064, 0.7687], ["Al", 0.6887, 0.9909, 0.7946], ["O", 0.6092, 0.2896, 0.8905], ["O", 0.2212, 0.0809, 0.8228], ["O", 0.5885, 0.7887, 0.5361], ["Al", 0.0028, 0.38, 0.6905], ["O", 0.543, 0.7985, 0.8985], ["O", 0.319, 0.7042, 0.5797], ["O", 0.6965, 0.132, 0.7634], ["O", 0.3543, 0.2696, 0.8947], ["O", 0.3558, 0.5656, 0.6836], ["O", 0.0002, 0.9358, 0.6205], ["Sn", 0.2493, 0.2867, 0.6362], ["Al", 0.8296, 0.364, 0.827], ["O", 0.5606, 0.5297, 0.6351], ["O", 0.1465, 0.0222, 0.558], ["Al", 0.8598, 0.3959, 0.9226], ["O", 0.3825, 0.9604, 0.7906], ["O", 0.4649, 0.1808, 0.7404], ["O", 0.5415, 0.675, 0.7483], ["Al", 0.8903, 0.6222, 0.7872], ["Al", 0.2143, 0.9152, 0.7286], ["O", 0.1755, 0.6936, 0.664], ["O", 0.2316, 0.8798, 0.6357], ["O", 0.9806, 0.332, 0.53], ["Sn", 0.6994, 0.1338, 0.9088], ["O", 0.474, 0.6266, 0.5007], ["Sn", 0.1826, 0.589, 0.9152], ["Al", 0.4907, 0.6436, 0.9157], ["Sn", 0.409, 0.7921, 0.5292], ["O", 0.8514, 0.1442, 0.6614], ["O", 0.2642, 0.502, 0.5193], ["O", 0.0462, 0.1624, 0.9621], ["O", 0.3342, 0.8296, 0.7126], ["O", 0.7715, 0.5848, 0.7347], ["O", 0.0993, 0.1527, 0.6573], ["O", 0.5059, 0.2602, 0.5484], ["Al", 0.0905, 0.1297, 0.713], ["O", 0.4185, 0.3269, 0.9806], ["O", 0.2025, 0.5475, 0.8562], ["Sn", 0.8632, 0.1973, 0.7526], ["Al", 0.6968, 0.8925, 0.5623], ["O", 0.7405, 0.3377, 0.588], ["O", 0.7881, 0.4336, 0.8725], ["O", 0.2287, 0.0751, 0.7302], ["Sn", 0.5641, 0.3922, 0.5886], ["Sn", 0.9427, 0.5613, 0.6146], ["O", 0.0252, 0.6056, 0.4929], ["O", 0.0491, 0.7822, 0.551], ["Al", 0.3768, 0.3765, 0.9321], ["O", 0.479, 0.2185, 0.8157], ["O", 0.6102, 0.8928, 0.831], ["Sn", 0.6964, 0.7622, 0.7489], ["O", 0.5831, 0.3979, 0.7353], ["Al", 0.9914, 0.9501, 0.5611], ["O", 0.5049, 0.7751, 0.6466], ["Al", 0.9159, 0.0801, 0.8451], ["Sn", 0.3406, 0.7337, 0.647], ["Sn", 0.4413, 0.8109, 0.7629], ["O", 0.1033, 0.5471, 0.5921], ["O", 0.3397, 0.1313, 0.6294], ["O", 0.1925, 0.2692, 0.5773], ["O", 0.9096, 0.2238, 0.8148], ["O", 0.1562, 0.8667, 0.7785], ["Sn", 0.1834, 0.6726, 0.8147], ["O", 0.7242, 0.256, 0.506], ["Sn", 0.3259, 0.3322, 0.5373], ["Al", 0.5814, 0.2522, 0.7725], ["O", 0.2548, 0.7348, 0.4997], ["Al", 0.635, 0.451, 0.8988], ["O", 0.1511, 0.646, 0.9789], ["O", 0.6251, 0.1542, 0.9739], ["O", 0.4786, 0.4819, 0.9138], ["O", 0.1977, 0.5767, 0.7627], ["Al", 0.7388, 0.4421, 0.7514], ["O", 0.9369, 0.723, 0.7444], ["O", 0.6007, 0.3055, 0.6506], ["O", 0.9733, 0.0604, 0.7436], ["Al", 0.0041, 0.2309, 0.9128], ["O", 0.7289, 0.466, 0.9447], ["O", 0.008, 0.8764, 0.9398], ["O", 0.3371, 0.758, 0.8114], ["O", 0.8941, 0.3678, 0.9817], ["Al", 0.6132, 0.1503, 0.5267], ["O", 0.8665, 0.5668, 0.5569], ["O", 0.546, 0.6614, 0.9663], ["Al", 0.9711, 0.0877, 0.6314], ["Sn", 0.0674, 0.1823, 0.5362], ["O", 0.9979, 0.5315, 0.7025], ["O", 0.9497, 0.1129, 0.5776], ["Sn", 0.1799, 0.5592, 0.7031], ["O", 0.7023, 0.3399, 0.7938], ["O", 0.0015, 0.0391, 0.5025], ["Al", 0.3134, 0.8576, 0.9234], ["Sn", 0.1671, 0.6395, 0.5446], ["O", 0.749, 0.6723, 0.4891], ["O", 0.7736, 0.005, 0.9416], ["Sn", 0.9047, 0.725, 0.5185], ["Al", 0.0733, 0.8257, 0.6521], ["O", 0.4008, 0.8775, 0.469], ["Sn", 0.8169, 0.3961, 0.5329], ["O", 0.3859, 0.3707, 0.4746]]}, "definitions": "The barrier for holes is the channel's valence edge less the insulator's, and that for electrons is the insulator's conduction edge less the channel's. By our own rule, the glass's valence edge passes over one filled level for every 20 anions, which in oxides usually puts it 0.2 to 0.7 eV under the highest, and with nitrogen can put it further. Its conduction edge passes over up to as many empty levels that are spread over fewer than ten atoms.", "notes_on_the_results": {"why_null": "Most of this design's stacks have no gap, so charge can cross their interfaces and pin the line-up. The mean barriers are left null, as are those of each stack with no gap."}, "run_times": ["r²SCAN and HSE06 on the channel's crystal in our DFT code (8 atoms): 41 s on 16 vCPUs (AMD EPYC).", "melt, quench and vibrations of the glass with PET-MAD, 6 runs (121 atoms): 2,527 to 3,013 s each on 4 vCPUs (AMD EPYC).", "r²SCAN relaxation of the glass in our DFT code, 6 runs (121 atoms): 102 to 208 s each on 16 vCPUs (AMD EPYC, Intel Xeon).", "levels of the glass in our DFT code, once with HSE06 and twice with dielectric-dependent PBE0, 6 runs (121 atoms): 276 to 430 s each on 16 vCPUs (AMD EPYC, Intel Xeon).", "melt and quench of the insulator on the channel with PET-MAD, 10 runs (243 atoms): 783 to 2,420 s each on 16 vCPUs (AMD EPYC, Intel Xeon).", "r²SCAN relaxation of the stack in our DFT code, 10 runs (243 atoms): 183 to 547 s each on 16 vCPUs (AMD EPYC, Intel Xeon)."]}